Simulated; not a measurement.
{"formula": "TlSn2VF8", "space_group": "P-1", "property": "Bader charges", "method": {"name": "r²SCAN+U (U = 1 eV on V), with Bader's analysis of the density", "program": "our DFT code", "known_error": "In our tests on over 100 crystals, our DFT code's and VASP's mean charges of an element differed by 0.01 e in the median, and by about 0.3 e at most, in perchlorates, where our DFT code's match a calculation with all the electrons."}, "notes": ["A Bader charge is not an oxidation state: in a salt it's usually smaller, and in an alloy it also counts how the atoms share the space.", "Our own script averages the atoms' charges, and gives any maximum of the density on a bond between two like atoms of a non-metal or metalloid to those atoms.", "The values leave out spin–orbit coupling.", "The remaining notes are on the crystal's structure and ground state.", "In our tests on five chlorides and bromides, the gap in r²SCAN with a U was up to 1.5 eV too narrow. We have tested no fluoride, whose gap may be several eV too narrow.", "r²SCAN+U can choose the wrong magnetic order, or give one to a crystal that really has none."], "caution": "The crystal's structure or ground state is in some doubt; see the notes after the results.", "structure": {"cell": {"a": 4.818, "b": 5.044, "c": 8.198, "alpha": 81.06, "beta": 87.14, "gamma": 91.22}, "sites": [["Tl", "1a", 0, 0, 0], ["Sn", "2i", 0.4707, 0.4514, 0.7393], ["V", "1b", 0, 0, 0.5], ["F", "2i", 0.1925, 0.8407, 0.3309], ["F", "2i", 0.2425, 0.8449, 0.6668], ["F", "2i", 0.2702, 0.3226, 0.453], ["F", "2i", 0.2478, 0.4242, 0.1083]], "relaxed_in": "r²SCAN+U (U = 1 eV on V)", "starting_structure": "a calculated one from the Alexandria database"}, "values": {"mean_charges_e": {"Tl": 0.83, "Sn": 1.64, "V": 2.13, "F": -0.78}, "mean_basin_volumes_Å3": {"Tl": 30.2, "Sn": 21.3, "V": 8.0, "F": 14.5}}, "ground_state": {"method": "r²SCAN+U", "program": "our DFT code", "energy_above_hull_meV_per_atom": 46, "magnetic_order": "ferromagnetic", "kind_of_order_is_decided_in_this_method": false}, "notes_on_the_results": {"notes": ["The remaining notes are on the crystal's structure and ground state.", "Started from a learned potential's guess instead, DFT relaxes the crystal into another form, with space group P-1 and 16.89 Å³ per atom, which is 23 meV per atom lower, and which the energy above the hull doesn't count.", "The magnetic order is undecided, since the lowest states are too close to rank with confidence.", "The gap depends on the order: in r²SCAN+U and on the same k-points, another state, with opposed spins and no net moment, has a gap that is 0.10 eV wider."]}, "run_times": {"this_property": ["Our DFT code, r²SCAN+U single point with Bader charges (12 atoms, 224 k-points, spin-polarised): 1.9 min on 16 vCPUs (Intel Xeon)."]}}